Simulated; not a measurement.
{"formula": "CaOsF6", "space_group": "R-3", "property": "orbital make-up of the electronic states", "method": {"name": "r²SCAN, with Löwdin's projections of the states", "program": "our DFT code", "known_error": "In our tests on 61 crystals, our DFT code and VASP agreed within 0.05 eV on a centre and 1 point on a share nine times in ten, but another choice of orbitals often changes a share by 10 to 60% of itself, and typically moves a centre by 0.1 eV, or by 0.3 for an early metal's d and 0.7 for a metal's p."}, "notes": ["Our DFT code projects the states on free atoms' orbitals, made orthogonal by Löwdin's method, and our own script averages over energy, so counts and shares are approximate.", "A shell's centre is the mean energy of the middle 80% of its filled states, over all its element's atoms, and its marks are the means around their 10% and 90% points. Its count includes its share of the bonds, so a formally empty shell has one too.", "What a shell has below the lowest energy that is counted, as in the 2s bands of N, O and F, is left out, so its count can be short.", "Energies are from the valence-band top, and states are counted down to −12 eV. A shell may have gaps between its marks, so its centre is a mean and needn't be a level. Weight in a distant band can pull a mark far out, and the centre too.", "The shares of the highest filled and the lowest empty state are means over any states that are degenerate with them. Those within 0.3 eV can differ, since a flatter band nearby can outweigh that state.", "The rest of the states lies in shells that aren't named, such as most elements' outer s, or in no orbital, as between the atoms. Most metals' empty p shells aren't projected on, so their neighbours' counts and shares take in part of that weight.", "The empty d shell of Ca is projected on for the shares, and not for the counts.", "The d shell of Ca is wide enough to take in part of the neighbours' states, so its weight in the filled states can be too high.", "These states are calculated without spin–orbit coupling, which would split Os 5d.", "The remaining notes are on the crystal's structure and ground state.", "The magnetic orders were compared without spin–orbit coupling, which is strong on Os, and can change which is lowest.", "r²SCAN can choose the wrong magnetic order, or give one to a crystal that really has none."], "caution": "The crystal's structure or ground state is in some doubt; see the notes after the results.", "values": {"filled_shells": {"Os 5d": {"electrons_per_atom": 5.4, "centre_eV": -4.04, "lower_mark_eV": -8.1, "upper_mark_eV": -0.2}, "F 2p": {"electrons_per_atom": 5.6, "centre_eV": -5.77, "lower_mark_eV": -7.8, "upper_mark_eV": -4.4}}, "shares_within_0.3_eV_of_the_valence_band_top_percent": {"Os 5d": 75, "F 2p": 23, "Ca 3d": 1, "the rest": 1}, "shares_within_0.3_eV_of_the_conduction_band_bottom_percent": {"Os 5d": 78, "F 2p": 20, "Ca 3d": 1, "the rest": 1}, "shares_of_the_highest_filled_state_percent": {"Os 5d": 75, "F 2p": 24, "the rest": 1}, "shares_of_the_lowest_empty_state_percent": {"Os 5d": 78, "F 2p": 19, "Ca 3d": 1, "the rest": 1}}, "structure": {"cell": {"a": 5.311, "c": 15.004}, "sites": [["Ca", "3a", 0, 0, 0], ["Os", "3b", 0, 0, 0.5], ["F", "18f", 0.0305, 0.3817, 0.2441]], "relaxed_in": "r²SCAN", "starting_structure": "a calculated one, made by putting other elements into a structure from the Materials Project or the Crystallography Open Database and relaxing it with the learned potential PET-OMat"}, "ground_state": {"method": "r²SCAN", "program": "our DFT code", "energy_above_hull_meV_per_atom": 0, "magnetic_order": "antiferromagnetic", "kind_of_order_is_decided_in_this_method": false}, "notes_on_the_results": {"notes": ["The remaining notes are on the crystal's structure and ground state.", "The magnetic order is undecided, since the lowest states are too close to rank with confidence.", "In its magnetic order, a distortion strains the crystal by up to 1.8% and shifts atoms by up to 0.04 Å, which is averaged out in the structure that is given.", "Without a U, the gap in r²SCAN of a compound with moments on an open d shell can be several times too narrow.", "By the formula's charges, its Os has four 5d electrons, and in an octahedron spin–orbit coupling usually leaves such an ion with no moment (J = 0). So the real crystal may well have no moments on Os, and no order of them. In our tests K₂OsBr₆ and Ba₂YIrO₆ kept their moments even with the coupling, though both are really non-magnetic (Warzanowski et al., doi:10.1103/PhysRevB.108.125120, 2023; and Hammerath et al., arXiv:1707.06027, 2017)."]}, "run_times": {"this_property": ["Our DFT code, r²SCAN single point with density of states, 2 runs (16 atoms, 144 k-points, 924-point k-mesh for the density of states, spin-polarised): 48 s to 1.9 min each on 16 vCPUs.", "Of these, the runs added for the analysis of the shells (methods run: r²SCAN) used 30 vCPU-minutes.", "Of these, the runs added for the analysis of the band edges (methods run: r²SCAN) used 13 vCPU-minutes.", "A calculation may also rest on runs that weren't added for it."]}}